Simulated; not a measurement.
{"material": "P6₃/mmc NbSe₂(0001) on Pm-3m HfRu(111)", "family": "joints between two conductors", "design": {"substrate": "HfRu", "film": "NbSe2", "fit": 1}, "method": "One abrupt interface between two stoichiometric slabs in vacuum, at 0 K, with the film strained to the substrate. Indices are on the axes of each space group's standard setting. Each crystal was relaxed beforehand in r²SCAN+rVV10 in VASP. The learned potential PET-MAD ranked its faces and endings, and with D3 chose the arrangement, and but for magnetic metals and some other magnets set the film's thinning and inner displacements and each slab's far face, which DFT holds as they are. r²SCAN+rVV10 in our DFT code (PAW, 480 eV, dipole correction) relaxed up to 6 Å on each side of the interface, and the same atoms of each slab alone, for up to three pairs of endings. The values are those of the pair with the highest work of separation less the cost of its two cuts, which is the potential's less what the bare slabs gain in DFT.", "check_against_measurements": {"summary": "The works were compared with published values for 30 pairs. The 6 pairs of solid elements, whose values rest on estimated surface energies, were 0.27 J/m² off (root mean square), but the 24 of a metal on a carbide, nitride or boride, mostly measured as liquid drops and then raised by 28% (the median by which the solid metals' calculated surface energies exceed their liquids' measured surface tensions), were 1.3 J/m² too high on average, and their differences hardly beat predicting none (1.15 against 1.26 J/m²). The work functions of 41 faces, nearly all of elements, were 0.31 eV off, and 0.11 eV too low on average. Works between other compounds, and the distance, are unchecked. About a fifth of the library was added after this comparison: most of its magnets, ordered alloys and semimetals, every crystal of over 24 atoms, and those with Pr, Nd or a noble gas.", "properties": {"work of separation": {"bar": "missed, with an error in a change of 1.18 J/m², against a bar of 0.45 and 1.44 for predicting no change", "least_change_taken_as_resolved": "1.45 J/m²"}, "contact potential": {"bar": "missed, with an error in a change of 0.41 eV, against a bar of 0.30 and 0.82 for predicting no change", "least_change_taken_as_resolved": "0.45 eV"}}}, "warnings": ["Nothing tests how far the two crystals would react in time, or whether this interface could be grown. Other faces, endings or oxygen contents can give very different values."], "substrate": {"formula": "HfRu", "space_group": "Pm-3m", "lattice_lengths_A": [3.219, 3.219, 3.219], "face": "(111)", "cells_in_the_ending": 1, "outer_planes_before_relaxing": "Ru, Hf at 0.9 Å, Ru at 1.9 Å, Hf at 2.8 Å", "on_the_relaxed_bare_face": "each element's outermost atom lies at a depth of 0.0 Å for Ru and 0.7 Å for Hf", "bare_work_function_eV": 4.19}, "film": {"formula": "NbSe2", "space_group": "P6_3/mmc", "lattice_lengths_A": [3.467, 3.467, 12.687], "face": "(0001)", "cells_in_the_ending": 1, "outer_planes_before_relaxing": "Se, Nb at 1.7 Å", "on_the_relaxed_bare_face": "each element's outermost atom lies at a depth of 0.0 Å for Se and 1.7 Å for Nb", "note": "The lattice lengths are the unstrained crystal's, and the bare levels the strained film's.", "bare_work_function_eV": 5.76}, "fit": "7 cells of NbSe₂(0001) on 4 of HfRu(111), with [1-540] along [10-1], in 71.8 Å² and 98 atoms; the film is strained by −0.7% and −0.7% in the plane and +0.5% along its normal", "values": {"work_of_separation_J_per_m2": 2.55, "shortest_distance_across_A": 2.42, "contact_potential_eV": 1.57}, "standard_errors": {}, "definitions": {"work_of_separation_J_per_m2": "The energy to part the interface into two relaxed slabs, with the film still strained.", "shortest_distance_across_A": "The shortest distance between an atom of the substrate and one of the film.", "contact_potential_eV": "The film's work function less the substrate's, on the bare faces that join."}, "search": ["the learned potential PET-MAD, with D3's dispersion, relaxed 32 placings of 2 pairs of endings, and has a work of separation of 2.57 J/m² for this one", "HfRu ends, before relaxing and in one cell of its face, in Ru, Hf at 0.9 Å, Ru at 1.9 Å, Hf at 2.8 Å", "NbSe₂ ends, before relaxing and in one cell of its face, in Se, Nb at 1.7 Å"], "other_endings": ["in the same DFT with HfRu ending in Hf, Ru at 0.9 Å, Hf at 1.9 Å, Ru at 2.8 Å, which ranks 0.61 J/m² behind: contact potential +2.49 eV and work of separation 1.96 J/m², with a bare work function of 3.27 eV for HfRu and Se–Hf nearest across (its joined cell's furthest atom, of Hf, moved 0.34 Å)"], "bonding": "shortest distance across 2.42 Å (Se–Ru, the film's atom first); contacts within 1.17 times their covalent radii and 0.7 Å of both atoms' shortest: Se–Ru 16.7 per nm² at 2.42–3.08 Å, Se–Hf 9.7 per nm² at 2.66–2.96 Å", "structure": {"cell_A": [[9.106, 0.0, 0.0], [-4.553, 7.886, 0.0], [0.0, 0.0, 38.4]], "symbols": "Hf Ru Hf Ru Hf Ru Hf Ru Hf Ru Hf Ru Hf Ru Hf Ru Hf Ru Hf Ru Hf Ru Hf Ru Hf Ru Hf Ru Hf Ru Hf Ru Hf Ru Hf Ru Hf Ru Hf Ru Hf Ru Hf Ru Hf Ru Hf Ru Hf Ru Hf Ru Hf Ru Hf Ru Se Nb Se Se Nb Se Se Nb Se Se Nb Se Se Nb Se Se Nb Se Se Nb Se Se Nb Se Se Nb Se Se Nb Se Se Nb Se Se Nb Se Se Nb Se Se Nb Se", "substrate_atoms": 56, "positions_from_the_learned_potential_A": [[0.0, 2.63, 7.57], [2.28, 1.31, 8.49], [-4.55, 7.88, 9.26], [0.0, 2.63, 10.24], [2.28, 1.31, 11.17], [-4.55, 7.89, 12.12], [0.0, 2.63, 13.06], [2.28, 1.31, 13.99], [4.54, 7.88, 14.95], [0.02, 2.64, 15.87], [2.23, 1.35, 16.82], [4.52, 7.85, 17.63], [-0.04, 2.75, 18.8], [1.96, 1.16, 19.41], [-2.27, 6.57, 7.57], [0.0, 5.26, 8.49], [-2.28, 3.94, 9.26], [-2.28, 6.57, 10.24], [0.0, 5.26, 11.17], [-2.28, 3.94, 12.12], [-2.28, 6.57, 13.06], [0.0, 5.26, 13.99], [-2.26, 3.94, 14.95], [-2.28, 6.57, 15.8], [0.05, 5.28, 16.81], [-2.23, 3.93, 17.63], [-2.28, 6.57, 18.49], [0.03, 5.61, 19.4], [4.56, 2.63, 7.57], [6.83, 1.31, 8.49], [0.0, 7.88, 9.26], [4.55, 2.63, 10.24], [6.83, 1.31, 11.17], [0.0, 7.89, 12.12], [4.55, 2.63, 13.06], [6.83, 1.31, 13.99], [4.55, 0.02, 14.95], [4.54, 2.64, 15.87], [6.83, 1.31, 16.83], [4.54, 0.05, 17.63], [4.47, 2.54, 18.8], [6.83, 1.32, 19.37], [2.28, 6.57, 7.57], [4.56, 5.26, 8.49], [2.28, 3.94, 9.26], [2.28, 6.57, 10.24], [4.55, 5.26, 11.17], [2.28, 3.94, 12.12], [2.28, 6.57, 13.06], [4.55, 5.26, 13.99], [2.28, 3.94, 14.94], [2.27, 6.56, 15.87], [4.55, 5.2, 16.81], [2.28, 3.94, 17.74], [2.4, 6.55, 18.8], [4.85, 5.06, 19.41], [1.62, 5.83, 30.83], [2.92, 7.34, 29.15], [1.62, 5.84, 27.49], [0.96, 7.67, 24.51], [2.92, 7.42, 22.87], [0.98, 7.67, 21.06], [3.57, 0.2, 30.83], [4.87, 1.71, 29.15], [3.57, 0.2, 27.49], [2.98, 2.03, 24.55], [4.96, 1.68, 22.87], [3.05, 2.22, 21.29], [-1.64, 4.71, 30.83], [-0.33, 6.21, 29.15], [-1.64, 4.71, 27.49], [-2.27, 6.59, 24.45], [-0.31, 6.17, 22.82], [-2.27, 6.59, 21.14], [0.96, 2.46, 30.83], [2.27, 3.96, 29.15], [0.97, 2.46, 27.49], [0.26, 4.32, 24.55], [2.28, 3.96, 23.0], [0.39, 4.17, 21.29], [4.87, 6.96, 30.83], [1.62, 0.58, 29.15], [4.87, 6.96, 27.49], [-0.27, 0.97, 24.51], [1.67, 0.61, 22.82], [-0.28, 0.98, 21.06], [4.22, 3.58, 30.83], [5.52, 5.09, 29.15], [4.22, 3.58, 27.49], [3.6, 5.53, 24.55], [5.49, 5.1, 22.82], [3.41, 5.5, 21.29], [6.82, 1.33, 30.83], [-0.98, 2.83, 29.15], [6.82, 1.33, 27.49], [6.15, 3.24, 24.51], [-1.03, 2.78, 22.87], [6.14, 3.23, 21.06]], "relaxed_positions_A": [[0.0, 2.63, 7.57], [2.28, 1.31, 8.49], [-4.55, 7.88, 9.26], [0.0, 2.63, 10.24], [2.28, 1.31, 11.17], [-4.55, 7.89, 12.12], [0.0, 2.63, 13.06], [2.28, 1.31, 13.99], [4.54, 7.88, 14.94], [0.01, 2.63, 15.84], [2.24, 1.34, 16.79], [4.51, 7.86, 17.61], [-0.04, 2.74, 18.78], [1.95, 1.17, 19.38], [-2.27, 6.57, 7.57], [0.0, 5.26, 8.49], [-2.28, 3.94, 9.26], [-2.28, 6.57, 10.24], [0.0, 5.26, 11.17], [-2.28, 3.94, 12.12], [-2.28, 6.57, 13.06], [0.0, 5.26, 13.99], [-2.27, 3.94, 14.94], [-2.28, 6.57, 15.79], [0.04, 5.28, 16.8], [-2.23, 3.93, 17.61], [-2.28, 6.58, 18.51], [0.02, 5.61, 19.38], [4.56, 2.63, 7.57], [6.83, 1.31, 8.49], [0.0, 7.88, 9.26], [4.55, 2.63, 10.24], [6.83, 1.31, 11.17], [0.0, 7.89, 12.12], [4.55, 2.63, 13.06], [6.83, 1.31, 13.99], [4.55, 0.01, 14.94], [4.54, 2.64, 15.84], [6.83, 1.32, 16.81], [4.54, 0.05, 17.61], [4.47, 2.55, 18.78], [6.82, 1.32, 19.38], [2.28, 6.57, 7.57], [4.56, 5.26, 8.49], [2.28, 3.94, 9.26], [2.28, 6.57, 10.24], [4.55, 5.26, 11.17], [2.28, 3.94, 12.12], [2.28, 6.57, 13.06], [4.55, 5.26, 13.99], [2.28, 3.94, 14.93], [2.27, 6.56, 15.84], [4.55, 5.22, 16.8], [2.27, 3.95, 17.68], [2.38, 6.55, 18.77], [4.84, 5.06, 19.39], [1.66, 5.86, 30.91], [2.96, 7.36, 29.23], [1.66, 5.86, 27.57], [0.96, 7.67, 24.52], [2.92, 7.38, 22.88], [0.98, 7.63, 21.06], [3.61, 0.22, 30.91], [4.91, 1.73, 29.23], [3.61, 0.23, 27.57], [2.97, 2.03, 24.59], [4.91, 1.67, 22.88], [3.0, 2.19, 21.31], [-1.59, 4.73, 30.91], [-0.29, 6.23, 29.23], [-1.59, 4.73, 27.57], [-2.29, 6.58, 24.5], [-0.34, 6.17, 22.88], [-2.29, 6.58, 21.17], [1.01, 2.48, 30.91], [2.31, 3.98, 29.23], [1.01, 2.48, 27.57], [0.25, 4.31, 24.58], [2.26, 3.95, 23.03], [0.37, 4.2, 21.31], [4.91, 6.98, 30.91], [1.66, 0.6, 29.23], [4.91, 6.99, 27.57], [-0.31, 0.96, 24.52], [1.65, 0.6, 22.88], [-0.29, 0.99, 21.07], [4.26, 3.6, 30.91], [5.56, 5.11, 29.23], [4.26, 3.61, 27.57], [3.58, 5.52, 24.59], [5.47, 5.1, 22.88], [3.42, 5.47, 21.31], [6.86, 1.35, 30.91], [-0.94, 2.85, 29.23], [6.86, 1.35, 27.57], [6.14, 3.22, 24.52], [-1.03, 2.79, 22.88], [6.1, 3.22, 21.07]], "largest_force_eV_per_A": 0.031}, "run_times": ["structure search with the learned potential PET-MAD and D3 (98 atoms): 104 s on 16 vCPUs (AMD EPYC).", "r²SCAN+rVV10 relaxation of a slab in our DFT code, 5 runs (42 to 98 atoms): 49 to 272 s each on 16 vCPUs (Intel Xeon).", "r²SCAN+rVV10 single point of a slab in our DFT code, 5 runs (42 to 98 atoms): 36 to 342 s each on 16 vCPUs (AMD EPYC, Intel Xeon)."]}